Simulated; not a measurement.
{"formula": "InRh3O6", "space_group": "Cmmm", "property": "relaxed structure and formation energy", "method": {"name": "r²SCAN", "program": "dft", "known_error": "On oxides and halides in our tests, it missed measured formation enthalpies by 0.07 eV per atom and volumes by 1% on average. Its competing phases and elements may have used one too. Put on one zero, their energies agreed within 0.13 meV per atom in nine of ten, but about one magnetic run in fifty ended in another state."}, "notes": ["A learned potential took the relaxation's first steps, and DFT finished it. No distortion of lower symmetry was looked for, except any that an order of spins or orbitals brings, so the crystal may be unstable against one.", "The hull is built from a list of measured and predicted phases of these elements, in the same method. Most of those were relaxed by a learned potential and then loosely by DFT, which in a few left the potential's cell as it was.", "In our tests the cohesive energies of 22 transition metals missed by 0.4 eV per atom on average, and a compound carries its elements' errors in proportion.", "The states at the Fermi level are averaged over about 0.1 eV.", "A label such as Rh1 counts that element's sites, in the structure's order.", "The formation energy is relative to tetragonal In, fcc Rh and O₂ molecules.", "Our list of phases has no other structure of this formula, so none was compared.", "Without a U, r²SCAN can turn an insulating oxide or halide with moments into a metal.", "The calculation leaves out spin–orbit coupling, which is strong on Rh, and can change or remove the moments, and with them the order and any gap.", "r²SCAN can give a metal moments that are too large, or that the real one lacks, and can choose the wrong order."], "structure": {"cell": {"a": 7.108, "b": 10.045, "c": 3.16}, "sites": [["In", "2a", 0, 0, 0], ["Rh", "2b", 0.5, 0, 0], ["Rh", "4f", 0.25, 0.25, 0.5], ["O", "4j", 0, 0.1511, 0.5], ["O", "8p", 0.2019, 0.3697, 0]], "relaxed_in": "r²SCAN", "before_relaxation": {"source": "a calculated one from the Alexandria database", "space_group": "Cmmm", "cell": {"a": 7.225, "b": 10.184, "c": 3.198}, "sites": [["In", "2a", 0, 0, 0], ["Rh", "2b", 0.5, 0, 0], ["Rh", "4f", 0.25, 0.25, 0.5], ["O", "4j", 0, 0.1524, 0.5], ["O", "8p", 0.2016, 0.3699, 0]]}}, "values": {"formation_energy_eV_per_atom": -1.124, "energy_above_hull_meV_per_atom": 9, "cohesive_energy_eV_per_atom": 4.7, "band_gap_eV": 0.0, "states_at_fermi_level_per_eV_per_atom": 0.47, "unenhanced_sommerfeld_coefficient_mJ_per_K2_per_mol_of_atoms": 1.1, "density_g_per_cm3": 7.65, "volume_Å3_per_atom": 11.28, "magnetic_order": "antiferromagnetic", "kind_of_order_is_decided_in_this_method": true, "net_moment_μB_per_formula_unit": 0.0, "dimensions_of_bonding": 3, "is_polar": false, "nearest_neighbours_Å": {"Rh–O": 1.94, "In–O": 2.19}, "neighbours": {"In": "8 O (4 at 2.19 and 4 at 2.49 Å)", "Rh1": "4 O at 1.94 Å [RhO₄ square, angles 85 to 95°]", "Rh2": "6 O (4 at 2.02 and 2 at 2.04 Å) [RhO₆ octahedron, angles 77 to 103°]", "O1": "2 Rh at 2.04 Å and 2 In at 2.19 Å", "O2": "3 Rh (1 at 1.94 and 2 at 2.02 Å) and 1 In at 2.49 Å"}, "shortest_distances_of_other_pairs_Å": {"In–In": 3.16, "Rh–Rh": 3.16, "In–Rh": 3.46}, "lowest_mixture_of_other_formulas": [{"formula": "Rh2O3", "space_group": "Pbcn", "share_of_atoms": 0.75, "formation_energy_eV_per_atom": -0.894, "structure_is_from": "the Materials Project"}, {"formula": "In2O3", "space_group": "Ia-3", "share_of_atoms": 0.25, "formation_energy_eV_per_atom": -1.851, "structure_is_from": "the Materials Project"}], "energy_above_that_mixture_meV_per_atom": 9}, "notes_on_the_results": {"notes": ["Through its 8 O, In shares edges with 2 In and 10 Rh. Through its 4 O, Rh1 shares edges with 2 In, and corners with 8 Rh (Rh–O–Rh 122°). Through its 6 O, Rh2 shares edges with 4 In and 2 Rh, and corners with 6 Rh (Rh–O–Rh 122°).", "The relaxed crystal is itself among the listed phases, one from Alexandria."]}, "run_times": {"relaxation_and_ground_state": ["The learned potential PET-MAD, first guess at the structure, which DFT may not use (10 atoms): 11 s on 4 vCPUs (AMD EPYC).", "r²SCAN single point, 7 runs (10 atoms): from 8 s (256 k-points, light settings) to 18 s (256 k-points, spin-polarised, light settings) on 4 vCPUs (AMD EPYC), summing to 89 s.", "r²SCAN single point, 15 runs (spin-polarised): from 7 s (20 atoms, 128 k-points, light settings) to 95 s (40 atoms, 256 k-points) on 16 vCPUs, summing to 5.8 min.", "r²SCAN relaxation, 3 runs (spin-polarised): from 22 s (10 atoms, 360 k-points, 5 steps) to 2.6 min (40 atoms, 256 k-points, 4 steps) on 16 vCPUs (AMD EPYC), summing to 5.2 min.", "r²SCAN single point with band energies (40 atoms, 256 k-points, bands at 190 k-points, spin-polarised): 2.6 min on 16 vCPUs (AMD EPYC).", "Together these used 3.8 vCPU-hours."]}}